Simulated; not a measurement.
{"formula": "Y4FeIn", "space_group": "C2/c", "property": "Bader charges", "method": {"name": "r²SCAN, with Bader's analysis of the density", "program": "our DFT code", "known_error": "In our tests on over 100 crystals, our DFT code's and VASP's mean charges of an element differed by 0.01 e in the median, and by about 0.3 e at most, in perchlorates, where our DFT code's match a calculation with all the electrons."}, "notes": ["Sites are numbered by element in the order of the structure's list, and are given only where an element's atoms differ by 0.05 e or more.", "A Bader charge is not an oxidation state: in a salt it's usually smaller, and in an alloy it also counts how the atoms share the space.", "Our own script averages the atoms' charges, and gives any maximum of the density on a bond between two like atoms of a non-metal or metalloid to those atoms.", "Electrons between the atoms, as in an electride, count as an atom's unless the density has a maximum there.", "The remaining notes are on the crystal's structure and ground state.", "r²SCAN puts the magnetic metals Cr, Fe and Co too low in energy beside many of their compounds, so one that has been made can seem unstable, most of all where that element is among its competing phases.", "r²SCAN can give a metal moments that are too large, or that the real one lacks, and can choose the wrong order."], "structure": {"cell": {"a": 8.787, "b": 13.256, "c": 6.054, "beta": 108.88}, "sites": [["Y", "8f", 0.1078, 0.1716, 0.0533], ["Y", "8f", 0.2166, 0.4255, 0.3753], ["Fe", "4e", 0, 0.0005, 0.25], ["In", "4e", 0, 0.6268, 0.25]], "relaxed_in": "r²SCAN", "starting_structure": "a calculated one from the Alexandria database"}, "values": {"mean_charges_e": {"Y": 1.13, "Fe": -2.22, "In": -2.28}, "charges_of_unlike_sites_e": {"Y1": 1.06, "Y2": 1.2}, "mean_basin_volumes_Å3": {"Y": 22.5, "Fe": 30.0, "In": 46.7}}, "ground_state": {"method": "r²SCAN", "program": "our DFT code", "energy_above_hull_meV_per_atom": 95, "magnetic_order": "antiferromagnetic"}, "run_times": {"this_property": ["Our DFT code, r²SCAN single point with Bader charges (24 atoms, 144 k-points, spin-polarised): 2.4 min on 16 vCPUs (AMD EPYC)."]}}